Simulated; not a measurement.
{"formula": "Ta3Ni2Si", "space_group": "Fd-3m", "property": "optical response and colour of a metal", "method": {"name": "r²SCAN", "program": "dft", "known_error": "In our tests on 21 metals, its reflectance near 633 nm missed the measured one by 4 percentage points in the median, but by 19 to 28 in copper, TiN and AuAl₂, and in an earlier test by 38 in VN."}, "notes": ["The spectrum is that of independent particles, without local fields or spin–orbit coupling. The free electrons' damping isn't calculated, but taken as 0.1 eV. The transitions between bands are smeared by 0.1 eV, and their lifetimes, which would smooth peaks and dips, are left out.", "A reflectance is a flat surface's at normal incidence, and the colour is that of its mirror reflection in daylight. They and ε are means over polarisations. The film is free-standing and has that mean ε, and the sunlight is AM1.5G. The sphere is far smaller than the wavelength, and a value for a range is a mean over photon energy.", "The lowest plasmon is taken as the first energy at which ε₁ rises through zero with an ε₂ under 2, or under 5 if that zero is sharp. The strongest peak of energy loss can lie far higher. Over 8 eV ε₁ often grazes zero, so the plasmon can be many eV wide, and another zero could have counted. Its energy hasn't been tested against measurement."], "values": {"unscreened_plasma_energy_of_free_electrons_eV": 1.63, "lowest_plasmon_eV": 19.26, "interband_onset_eV": null, "reflectance_percent": {"450 nm": 52, "550 nm": 53, "633 nm": 56, "650 nm": 56}, "permittivity_at_633_nm": {"ε1": -0.97, "ε2": 21}, "interband_ε2": {"0.5 eV": 113, "0.75 eV": 75, "1 eV": 55, "1.25 eV": 41, "1.5 eV": 31, "2 eV": 21, "3 eV": 16, "5 eV": 11}, "plasmonic_quality_−ε1/ε2_at_633_nm": 0.05, "colour_CIELAB": {"L*": 78, "a*": 2, "b*": 2, "C*": 3}, "sunlight_absorbed_by_an_opaque_piece_percent": 40, "daylight_through_a_10_nm_film_percent": 23, "absorption_of_a_small_sphere_in_water_um2_per_um3": {"400 to 700 nm": 13, "700 to 1350 nm": 4.2}, "mean_interband_ε2_from_800_to_2500_nm": 59}, "structure": {"origin_choice": 2, "cell": {"a": 11.115}, "sites": [["Ta", "48f", 0.4222, 0.125, 0.125], ["Ni", "32e", 0.2074, 0.2074, 0.2074], ["Si", "16c", 0, 0, 0]], "relaxed_in": "r²SCAN", "starting_structure": "a calculated one from the Materials Project"}, "ground_state": {"method": "r²SCAN", "program": "dft", "energy_above_hull_meV_per_atom": 84, "magnetic_order": "none"}, "notes_on_the_results": {"notes": ["The DFT code found the electrons' ground state again for the spectrum, with its own PAW datasets, at the structure that an earlier build had relaxed. The spectrum's ε₁ includes, at each photon energy, the part from the empty bands above those that are summed, and from the atoms' cores where their datasets allow that.", "The mean ε₁ first rises through zero at 2.15 eV, but with an ε₂ of 20 that is too damped to count as a plasmon. The lowest zero that is sharp, or has little loss, is the plasmon at 19.26 eV.", "The mean ε₂ of the transitions between bands is already over 1 at 0.3 eV, the lowest energy that is looked at, so no onset is given. A clear window, in which it stays under 1 just above the plasmon, is looked for only where the plasmon lies under 5 eV.", "The absorption of a small sphere of it in water has no strong, clear peak between 0.5 and 5 eV, but rises to 44 μm² per μm³ by 5 eV. The sphere's plasmon needs ε₁ near −3.5 and a small ε₂."]}, "run_times": {"this_property": ["r²SCAN single point with independent-particle optics (24 atoms, 6×6×6 k-mesh, 207 empty bands, k·p interpolation between the k-points): 40 s on 16 vCPUs (Intel Xeon)."]}}